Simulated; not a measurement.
{"material": "amorphous La₂Si₂O₇", "defect": "Sr in place of La", "method": "These results are calculated by density functional theory, in the hybrid HSE06 unless a key names another functional. The film is modelled by 6 periodic cells, with no surface, which were chosen from 8 for a low energy, a wide gap and few dangling bonds. First the learned potential PET-MAD-S 1.6 quenched them from the melt at about 70 K/ps, with springs to keep hot anions from pairing. r²SCAN then aged each by keeping whichever of over 100 local disturbances lowered it, and r²SCAN+rVV10 relaxed it to zero stress. Plain r²SCAN then relaxed its atoms once more. Each site is a random La atom of a cell. The film only relaxes about the defect, and isn't melted or annealed with it, so an impurity that was there during growth may be bonded otherwise. Our plane-wave PAW DFT code relaxed each charge at fixed volume and spin, first in r²SCAN (500 eV) from distorted starts and from the neighbouring charges' structures, and then in HSE06 (450 eV) from the best of those, at Γ. Spin–orbit coupling and zero-point motion are left out. Charged cells have Kumagai and Oba's correction, and vertical levels that of Gake et al., both in our own code, with the film's dielectric constants from perturbation theory in r²SCAN, at Γ in one to three of its cells.", "known_error": "In our tests, mostly on vacancies, H and main-group guests in oxides and nitrides, a site's thermodynamic level in HSE06 moved by 0.05 eV in VASP at the same structures (root mean square), by 0.2 in a cell four times as large, and by 0.2 with 60% more starts, which moved a mean of six sites by 0.1. Most hardly moved, and a few by 1 eV or more. Those starts moved HSE06's vertical levels by 0.4 eV, and formation energies in both HSE06 and r²SCAN by 0.2, apart from two sites in Si₃N₄. Where we compared them, HSE06's gaps of such cells lay from about 1.5 eV under measured ones (SiO₂ and AlN) to about 1 over (Nb₂O₅), so whether a level near an edge is in a real film's gap isn't settled.", "check_against_measurements": "In HSE06, eleven vertical levels in amorphous oxides were 0.9 eV from measured absorption, photoemission and detrapping energies (root mean square), which misses our bar of 0.6, though an absorption also has the attraction that these leave out. The error in a change was 1.2 eV, against 2.1 for predicting none. HSE06's thermodynamic levels in two silicate glasses failed against redox potentials in melts: under 80% of pairs were in order, and changes were worse than predicting none. A melt compensates each charge and these cells don't, and the errors follow the defect's charge, by about 1 eV for each unit.", "definitions": "A level is the Fermi level at which two relaxed charges are equal in energy, whatever barrier lies between them. A vertical level keeps the atoms of its first charge, and has no attraction between electron and hole. Each method's edges are its own highest filled and lowest empty levels of the same cell with nothing added. They can be tail states, and they and the film's own traps can lie on the miscoordinated atoms that a fast quench leaves. U is the level at which a charge gains an electron less that at which it loses one. It is given only at sites where every carrier is on or beside the defect, and the spin on the Sr changes in both steps with no bond between anions made or broken, so its mean needn't be the difference of the mean levels. A carrier counts as spread if under about half of it lies in a sphere of 15 atoms' volume. So small a cell can't hold a shallow, hydrogen-like state. A state with no unpaired electron is spin-restricted. Each method has its own state of each charge, which is the lowest that it found, except that one with a spread carrier has to be 0.7 eV lower to count, and one with a carrier trapped elsewhere 0.5 eV. Charges that weren't tried can be lower, as the film itself can trap further carriers. A bond is any contact within 0.45 Å of the covalent radii's sum that no third atom bridges at over 80°. Formation energies have the Fermi level at the method's own valence edge, and exchange atoms with fcc Sr and double hcp La. They leave out what the glass itself gained, where undoing the defect shows a gain. If the Sr held all the change, its formal valence would be the charge plus 3. An atom's spin or share is that in its Voronoi cell.", "charges_tried": ["0", "−1"], "site": "3 of 6", "place_angstrom": [11.25, 7.56, 8.66], "bonds_of_the_La_that_was_there_in_r2scan": "O at 2.40, O at 2.41, O at 2.44, O at 2.52, O at 2.56, O at 2.58, O at 2.75, O at 2.93, O at 3.12 Å", "the_host_cells_atoms_by_number_of_bonds_in_r2scan": {"La": {"6": 5, "7": 5, "8": 8, "9": 2}, "O": {"2": 6, "3": 41, "4": 23}, "Si": {"4": 20}}, "structure_before_relaxing_made_from_the_r2scan_host": {"lattice_angstrom": [[11.81, 0.289, 0.08], [0.31, 12.136, 0.123], [0.08, 0.119, 11.095]], "positions_angstrom": {"La1": [2.9, 0.61, 9.01], "La2": [9.07, 11.28, 7.89], "La3": [2.31, 6.81, 6.13], "La4": [4.66, 9.2, 4.37], "La5": [0.6, 5.82, 1.47], "La6": [6.81, 10.69, 10.8], "La7": [9.57, 10.45, 2.65], "La8": [7.9, 5.48, 3.85], "La9": [0.97, 10.53, 6.26], "La10": [8.56, 6.99, 11.6], "La11": [9.14, 1.71, 4.58], "La12": [5.06, 5.18, 8.79], "La13": [9.19, 1.2, 11.03], "La14": [0.87, 11.96, 1.95], "La15": [0.75, 3.51, 7.18], "La16": [2.43, 9.13, 9.3], "La17": [5.68, 0.38, 2.59], "La18": [8.43, 3.97, 7.58], "La19": [3.41, 3.12, 1.04], "O20": [3.61, 7.03, 4.22], "O21": [7.1, 0.71, 9.63], "O22": [8.94, 7.86, 9.38], "O23": [3.94, 8.6, 0.26], "O24": [1.64, 11.87, 4.22], "O25": [6.65, 7.6, 4.76], "O26": [5.0, 1.09, 6.69], "O27": [6.82, 0.6, 4.6], "O28": [8.92, 9.14, 4.76], "O29": [3.34, 6.92, 8.65], "O30": [2.51, 10.79, 0.04], "O31": [4.67, 9.29, 6.69], "O32": [6.91, 8.97, 8.21], "O33": [2.03, 9.01, 4.79], "O34": [6.86, 9.89, 3.4], "O35": [3.17, 5.23, 2.19], "O36": [11.98, 10.16, 3.12], "O37": [2.94, 4.69, 10.07], "O38": [4.77, 1.83, 10.42], "O39": [10.56, 5.8, 10.9], "O40": [9.24, 3.58, 9.91], "O41": [4.37, 11.6, 4.32], "O42": [10.91, 11.25, 0.69], "O43": [5.34, 5.19, 3.84], "O44": [10.7, 5.78, 3.21], "O45": [1.29, 7.5, 2.7], "O46": [10.44, 9.49, 6.88], "O47": [10.03, 0.85, 8.82], "O48": [5.5, 2.84, 2.14], "O49": [9.65, 4.89, 5.37], "O50": [5.05, 7.22, 2.17], "O51": [1.03, 3.55, 1.19], "O52": [6.73, 11.1, 6.85], "O53": [10.39, 2.67, 6.82], "O54": [5.1, 10.7, 8.98], "O55": [7.32, 4.92, 1.54], "O56": [7.09, 2.51, 0.25], "O57": [8.72, 7.52, 6.82], "O58": [2.34, 10.97, 8.01], "O59": [1.3, 5.56, 8.09], "O60": [6.45, 3.23, 8.85], "O61": [10.83, 12.27, 6.54], "O62": [1.3, 6.91, 10.31], "O63": [0.58, 4.98, 5.29], "O64": [9.18, 10.7, 10.1], "O65": [11.88, 3.7, 9.9], "O66": [11.14, 1.9, 0.81], "O67": [4.91, 10.83, 1.3], "O68": [2.7, 1.45, 5.34], "O69": [0.65, 1.19, 7.76], "O70": [4.4, 5.44, 6.44], "O71": [7.17, 6.17, 8.38], "O72": [11.66, 9.65, 9.78], "O73": [9.96, 8.83, 0.77], "O74": [7.87, 11.76, 1.43], "O75": [10.86, 7.32, 5.41], "O76": [6.65, 8.42, 11.42], "O77": [1.23, 8.38, 7.42], "O78": [2.95, 1.18, 2.58], "O79": [3.14, 2.72, 7.54], "O80": [4.57, 3.16, 5.2], "O81": [2.78, 9.71, 2.43], "O82": [7.78, 1.22, 6.79], "O83": [5.24, 6.3, 10.8], "O84": [10.06, 0.36, 3.17], "O85": [8.05, 2.83, 2.81], "O86": [6.83, 4.41, 5.77], "O87": [8.32, 7.65, 2.77], "O88": [1.84, 1.67, 10.84], "O89": [10.46, 5.19, 8.32], "Si90": [5.71, 10.0, 7.66], "Si91": [2.77, 0.45, 4.03], "Si92": [7.58, 8.55, 3.9], "Si93": [3.86, 2.16, 6.22], "Si94": [6.98, 3.34, 1.68], "Si95": [10.54, 10.11, 10.84], "Si96": [2.23, 5.96, 9.38], "Si97": [3.55, 10.04, 1.01], "Si98": [6.31, 2.08, 9.98], "Si99": [10.89, 1.29, 7.54], "Si100": [7.85, 7.6, 8.21], "Si101": [5.18, 7.51, 0.56], "Si102": [0.5, 2.51, 0.08], "Si103": [10.47, 4.58, 9.84], "Si104": [1.49, 8.96, 3.25], "Si105": [4.2, 6.11, 3.05], "Si106": [10.94, 5.74, 4.8], "Si107": [9.76, 8.39, 5.94], "Si108": [5.27, 4.61, 5.38], "Si109": [6.45, 0.54, 6.17], "Sr110": [11.25, 7.56, 8.66]}}, "gap_in_hse06_ev": 5.94, "gap_in_r2scan_ev": 4.68, "levels": [{"charges": "0/−1", "above_valence_edge_in_hse06_ev": 1.22, "below_conduction_edge_in_hse06_ev": 4.72, "above_valence_edge_in_r2scan_ev": 0.49, "notes_on_hse06": ["Here a carrier lies mainly on the film's atoms beyond the defect's first neighbours at charge 0, in a trap that the film has anyway or that the defect made."]}], "states_in_hse06": [{"charge": "0", "unpaired_electrons": 1, "carriers": "some trapped elsewhere in the film", "lowest_of_the_charges_tried_at_fermi_levels": "below 1.22 eV", "formation_energy_in_r2scan_ev": 3.5, "bonds_of_the_added_Sr": "O at 2.47, O at 2.47, O at 2.49, O at 2.61, O at 2.65, O at 2.66, O at 2.89 Å", "atoms_with_most_spin": [{"atom": "O58", "spin": 0.86, "from_the_added_atom_angstrom": 4.9, "bonds": "La at 2.43, La at 2.45, La at 2.54 Å"}, {"atom": "O69", "spin": 0.11, "from_the_added_atom_angstrom": 6.2, "bonds": "Si at 1.61, La at 2.48, La at 2.70 Å"}], "other_minima": [{"uncorrected_energy_over_this_in_hse06_ev": 0.92, "unpaired_electrons": 1}, {"uncorrected_energy_over_this_in_hse06_ev": 0.95, "unpaired_electrons": 1}], "unpaired_electrons_tried_in_either_method": [1], "starts": {"HSE06": 3, "r²SCAN": 8}, "largest_force_ev_per_angstrom": 0.023, "relaxed_positions_of_atoms_that_moved_over_0.15_angstrom": {"La1": [3.05, 0.68, 9.11], "La9": [0.85, 10.41, 6.02], "La16": [2.16, 9.07, 9.39], "O28": [8.93, 9.05, 4.64], "O39": [10.44, 5.7, 10.99], "O45": [1.33, 7.59, 2.41], "O46": [10.44, 9.56, 6.71], "O54": [5.08, 10.84, 8.91], "O58": [2.31, 11.11, 7.87], "O67": [4.88, 10.92, 1.18], "O69": [0.72, 1.06, 7.79], "O76": [6.59, 8.54, 11.51], "O77": [1.29, 8.5, 7.35], "O81": [2.71, 9.85, 2.33]}}, {"charge": "−1", "unpaired_electrons": 0, "lowest_of_the_charges_tried_at_fermi_levels": "above 1.22 eV", "formation_energy_in_r2scan_ev": 3.99, "correction_included_in_hse06_ev": 0.2, "bonds_of_the_added_Sr": "O at 2.46, O at 2.48, O at 2.49, O at 2.54, O at 2.64, O at 2.65, O at 2.93, O at 3.03, O at 3.03 Å", "unpaired_electrons_tried_in_either_method": [0], "starts": {"HSE06": 1, "r²SCAN": 7}, "largest_force_ev_per_angstrom": 0.035, "relaxed_positions_of_atoms_that_moved_over_0.15_angstrom": {"La16": [2.22, 9.1, 9.38], "O39": [10.46, 5.71, 11.0], "O46": [10.51, 9.6, 6.73], "O76": [6.64, 8.55, 11.55], "O83": [5.4, 6.42, 10.78]}}]}